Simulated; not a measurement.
{"formula": "Y2Pd3CuAl4", "space_group": "P-4m2", "property": "electric field gradients and quadrupole couplings", "method": {"name": "r²SCAN", "program": "our DFT code", "known_error": "In our tests on 74 crystals, 83 quadrupole couplings of various elements lay typically 10% from the measured ones, and within 25% four times in five, though small ones can be far off."}, "notes": ["The gradients are for atoms at rest. Vzz is the tensor's principal value of largest size. A coupling is the size of eQVzz/h, for the isotope's tabulated quadrupole moment Q (Stone, IAEA, INDC(NDS)-0833, 2021). A site's number counts its element's sites in the structure's order."], "caution": "Some of these results are doubtful; see the notes after them.", "structure": {"cell": {"a": 4.255, "c": 10.039}, "sites": [["Y", "2g", 0, 0.5, 0.2441], ["Pd", "1a", 0, 0, 0], ["Pd", "2g", 0, 0.5, 0.6335], ["Cu", "1b", 0.5, 0.5, 0], ["Al", "1c", 0.5, 0.5, 0.5], ["Al", "1d", 0, 0, 0.5], ["Al", "2g", 0, 0.5, 0.8764]], "relaxed_in": "r²SCAN", "starting_structure": "a calculated one from the Alexandria database"}, "values": {"sites": {"Y": {"Vzz_1e21_V_per_m2": 3.49, "asymmetry": 0.14}, "Pd1": {"Vzz_1e21_V_per_m2": 1.84, "asymmetry": 0.0, "isotope": "105Pd", "quadrupole_coupling_size_MHz": 29.4, "highest_NQR_line_MHz": 8.81}, "Pd2": {"Vzz_1e21_V_per_m2": 2.86, "asymmetry": 0.09, "isotope": "105Pd", "quadrupole_coupling_size_MHz": 45.7, "highest_NQR_line_MHz": 13.7}, "Cu": {"Vzz_1e21_V_per_m2": 0.72, "asymmetry": 0.0, "Vzz_axis": "along c", "isotope": "63Cu", "quadrupole_coupling_size_MHz": 3.81, "highest_NQR_line_MHz": 1.9}, "Al1": {"Vzz_1e21_V_per_m2": -0.23, "asymmetry": 0.0, "isotope": "27Al", "quadrupole_coupling_size_MHz": 0.829, "highest_NQR_line_MHz": 0.249}, "Al2": {"Vzz_1e21_V_per_m2": -0.3, "asymmetry": 0.0, "isotope": "27Al", "quadrupole_coupling_size_MHz": 1.06, "highest_NQR_line_MHz": 0.319}, "Al3": {"Vzz_1e21_V_per_m2": 0.48, "asymmetry": 0.37, "isotope": "27Al", "quadrupole_coupling_size_MHz": 1.69, "highest_NQR_line_MHz": 0.495}}}, "ground_state": {"method": "r²SCAN", "program": "our DFT code", "energy_above_hull_meV_per_atom": 51, "magnetic_order": "none"}, "notes_on_the_results": {"notes": ["By Löwdin's projections, Cu's d orbitals hold 9.71 electrons, and dxy + dx²−y² − (dxz + dyz)/2 − dz² is 0.00, with z along the axis of Vzz. These counts move charge from anions to cations, so they compare only between sites with like neighbours, and to about 0.03 electron. A positive imbalance makes Vzz more positive, but uneven p orbitals, which aren't counted, often outweigh it.", "The gradient at Pd1 and Pd2 is what is left of large parts that cancel. In our repeats of gradients over 0.3 × 10²¹ V/m² that passed our other checks, our DFT code's and VASP's sizes differed by over a quarter at 3 of 36 sites of Pd and 12 of 55 of Pt.", "At Y, Pd1, Pd2, Al1, Al2 and Al3, a coarser mesh of k-points may change the gradient by up to a quarter, or by 0.04 × 10²¹ V/m² where it is small."]}, "run_times": {"this_property": ["Our DFT code, r²SCAN single point with electric field gradients (10 atoms, 2,250 k-points): 26 s on 16 vCPUs (AMD EPYC).", "Our DFT code, r²SCAN single point with electric field gradients (10 atoms, 1,024 k-points): 44 s on 4 vCPUs (AMD EPYC).", "Our DFT code, r²SCAN single point (10 atoms, 486 k-points): 24 s on 4 vCPUs (AMD EPYC).", "Together these used 11 vCPU-minutes."]}}